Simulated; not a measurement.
{"formula": "C25H31O2Rh", "space_group": "P1", "property": "Bader charges", "method": {"name": "r²SCAN+rVV10, with Bader's analysis of the density", "program": "our DFT code", "known_error": "In our tests on over 100 crystals, our DFT code's and VASP's mean charges of an element differed by 0.01 e in the median, and by about 0.3 e at most, in perchlorates, where our DFT code's match a calculation with all the electrons."}, "notes": ["Sites are numbered by element in the order of the structure's list, and are given only where an element's atoms differ by 0.05 e or more.", "A Bader charge is not an oxidation state: in a salt it's usually smaller, and in an alloy it also counts how the atoms share the space.", "Our own script averages the atoms' charges, and gives any maximum of the density on a bond between two like atoms of a non-metal or metalloid to those atoms.", "The remaining notes are on the crystal's structure and ground state.", "In a crystal of molecules, the gap in r²SCAN+rVV10 was typically 35 to 45% narrower than by G₀W₀ in our tests."], "structure": {"cell": {"a": 6.205, "b": 8.365, "c": 10.034, "alpha": 72.69, "beta": 84.49, "gamma": 89.39}, "sites": [["Rh", "1a", -0.0039, -0.0017, 0.0025], ["H", "1a", 0.05, 0.0491, 0.3679], ["H", "1a", 0.1211, 0.2738, 0.1675], ["H", "1a", 0.0928, 0.7173, 0.7012], ["H", "1a", 0.1394, 0.8495, 0.2479], ["H", "1a", 0.2096, 0.6689, 0.5506], ["H", "1a", 0.1906, 0.5138, 0.7143], ["H", "1a", 0.2286, 0.5934, 0.219], ["H", "1a", 0.2712, 0.4767, 0.966], ["H", "1a", 0.3865, 0.0672, 0.0847], ["H", "1a", 0.4761, 0.5323, 0.0547], ["H", "1a", 0.4701, 0.9505, 0.5225], ["H", "1a", 0.56, 0.2092, 0.5067], ["H", "1a", 0.5092, 0.7969, 0.13], ["H", "1a", 0.5455, 0.4317, 0.9259], ["H", "1a", 0.5307, 0.1157, 0.2099], ["H", "1a", 0.5631, 0.4372, 0.2856], ["H", "1a", 0.5182, 0.818, 0.2979], ["H", "1a", 0.5747, 0.4667, 0.6706], ["H", "1a", 0.6033, 0.6311, 0.5128], ["H", "1a", 0.6679, 0.1803, 0.9066], ["H", "1a", 0.7113, 0.8307, 0.914], ["H", "1a", 0.7378, 0.0357, 0.692], ["H", "1a", 0.7779, 0.6222, 0.6436], ["H", "1a", 0.8191, 0.6817, 0.8361], ["H", "1a", 0.8402, 0.8867, 0.6113], ["H", "1a", 0.7758, 0.0317, 0.3464], ["H", "1a", 0.8545, 0.3172, 0.216], ["H", "1a", 0.8677, 0.7049, 0.1696], ["H", "1a", 0.8913, 0.299, 0.6059], ["H", "1a", 0.8933, 0.5262, 0.3825], ["H", "1a", 0.9754, 0.3221, 0.9488], ["C", "1a", 0.0361, 0.3271, 0.5331], ["C", "1a", 0.0384, 0.455, 0.4083], ["C", "1a", 0.2064, 0.1018, 0.7073], ["C", "1a", 0.2214, 0.2334, 0.5694], ["C", "1a", 0.2209, 0.6476, 0.6627], ["C", "1a", 0.2273, 0.4943, 0.3176], ["C", "1a", 0.3115, 0.8249, 0.8616], ["C", "1a", 0.3216, 0.9535, 0.7319], ["C", "1a", 0.4116, 0.2746, 0.4787], ["C", "1a", 0.4138, 0.4049, 0.3542], ["C", "1a", 0.4379, 0.5235, 0.9531], ["C", "1a", 0.4439, 0.7009, 0.687], ["C", "1a", 0.4676, 0.6909, 0.8428], ["C", "1a", 0.4837, 0.8937, 0.6343], ["C", "1a", 0.5439, 0.0535, 0.1277], ["C", "1a", 0.5898, 0.8661, 0.1885], ["C", "1a", 0.6117, 0.6007, 0.626], ["C", "1a", 0.6945, 0.7764, 0.8288], ["C", "1a", 0.7094, 0.9109, 0.6835], ["C", "1a", 0.7173, 0.1409, 0.0127], ["C", "1a", 0.8289, 0.829, 0.1785], ["C", "1a", 0.8994, 0.2231, 0.0372], ["C", "1a", 0.9547, 0.2267, 0.1793], ["C", "1a", 0.9374, 0.0531, 0.2896], ["C", "1a", 0.9884, 0.9138, 0.2235], ["O", "1a", 0.0706, 0.1367, 0.7995], ["O", "1a", 0.2046, 0.8127, 0.9785]], "relaxed_in": "r²SCAN+rVV10", "starting_structure": "a measured one from the Crystallography Open Database"}, "values": {"mean_charges_e": {"Rh": 0.72, "H": 0.02, "C": 0.04, "O": -1.18}, "charges_of_unlike_sites_e": {"H1": 0.01, "H2": 0.02, "H3": 0.0, "H4": 0.04, "H5": 0.01, "H6": 0.01, "H7": 0.07, "H8": 0.01, "H9": 0.03, "H10": 0.01, "H11": 0.01, "H12": 0.05, "H13": 0.02, "H14": 0.03, "H15": 0.0, "H16": 0.03, "H17": 0.0, "H18": 0.0, "H19": 0.0, "H20": 0.03, "H21": 0.02, "H22": 0.01, "H23": 0.01, "H24": 0.01, "H25": 0.0, "H26": 0.0, "H27": 0.0, "H28": 0.03, "H29": 0.07, "H30": 0.05, "H31": 0.04, "C1": -0.03, "C2": -0.03, "C3": 0.77, "C4": -0.03, "C5": -0.03, "C6": -0.05, "C7": 0.8, "C8": -0.05, "C9": -0.04, "C10": -0.04, "C11": -0.01, "C12": 0.06, "C13": 0.03, "C14": 0.03, "C15": 0.01, "C16": 0.02, "C17": -0.03, "C18": -0.02, "C19": 0.0, "C20": -0.1, "C21": -0.1, "C22": -0.09, "C23": 0.03, "C24": 0.03, "C25": -0.1}, "mean_basin_volumes_Å3": {"Rh": 16.1, "H": 6.8, "C": 9.1, "O": 14.9}}, "ground_state": {"method": "r²SCAN+rVV10", "program": "our DFT code", "energy_above_hull_meV_per_atom": 138, "magnetic_order": "none"}, "notes_on_the_results": {"notes": ["The basins leave out 2% of the cell, where the density is under 0.001 electrons per bohr³.", "The remaining notes are on the crystal's structure and ground state.", "Its volume ends 7% smaller than in the measured structure from which it began. The calculation leaves out thermal and zero-point expansion."]}, "run_times": {"this_property": ["Our DFT code, r²SCAN+rVV10 single point with Bader charges (59 atoms, 90 k-points): 47 s on 16 vCPUs (AMD EPYC)."]}}